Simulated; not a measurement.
{"formula": "La2Pd4Sb3P", "space_group": "P-4m2", "property": "orbital make-up of the electronic states", "method": {"name": "r²SCAN, with Löwdin's projections of the states", "program": "our DFT code", "known_error": "In our tests on 61 crystals, our DFT code and VASP agreed within 0.05 eV on a centre and 1 point on a share nine times in ten, but another choice of orbitals often changes a share by 10 to 60% of itself, and typically moves a centre by 0.1 eV, or by 0.3 for an early metal's d and 0.7 for a metal's p."}, "notes": ["Our DFT code projects the states on free atoms' orbitals, made orthogonal by Löwdin's method, and our own script averages over energy, so counts and shares are approximate.", "A shell's centre is the mean energy of the middle 80% of its filled states, over all its element's atoms, and its marks are the means around their 10% and 90% points. Its count includes its share of the bonds, so a formally empty shell has one too.", "Energies are from the Fermi level, and states are counted down to −12 eV, or −17 for La 5d, Sb 5s, Sb 5p and P 3p. A shell may have gaps between its marks, so its centre is a mean and needn't be a level. Weight in a distant band can pull a mark far out, and the centre too.", "Densities of states are of both spins, and are converged to about 5%, except beside narrow peaks and in dips. Those at the Fermi level are averaged over about 0.1 eV, so beside a steep edge they take in its tail.", "The rest of the states lies in shells that aren't named, such as most elements' outer s, or in no orbital, as between the atoms. Most metals' empty p shells aren't projected on, so their neighbours' counts and shares take in part of that weight.", "The d shell of La is wide enough to take in part of the neighbours' states, so its weight in the filled states and at the Fermi level can be too high.", "The f shell of La is empty in the free atom, so its count is mixed in from other states, and its weight in the filled states and at the Fermi level depends much on the projection.", "These states are calculated without spin–orbit coupling, which would split Sb 5p."], "structure": {"cell": {"a": 4.622, "c": 10.219}, "sites": [["La", "2g", 0, 0.5, 0.2573], ["Pd", "1a", 0, 0, 0], ["Pd", "1b", 0.5, 0.5, 0], ["Pd", "2g", 0, 0.5, 0.6097], ["Sb", "1c", 0.5, 0.5, 0.5], ["Sb", "2g", 0, 0.5, 0.8668], ["P", "1d", 0, 0, 0.5]], "relaxed_in": "r²SCAN", "starting_structure": "a calculated one from the Alexandria database"}, "values": {"filled_shells": {"La 5d": {"electrons_per_atom": 2.1, "centre_eV": -2.59, "lower_mark_eV": null, "upper_mark_eV": -0.5}, "La 4f": {"electrons_per_atom": 0.2, "centre_eV": -1.8, "lower_mark_eV": -5.2, "upper_mark_eV": -0.2}, "Pd 4d": {"electrons_per_atom": 9.3, "centre_eV": -3.58, "lower_mark_eV": -5.2, "upper_mark_eV": -1.8}, "Sb 5s": {"electrons_per_atom": 1.5, "centre_eV": -10.02, "lower_mark_eV": -11.0, "upper_mark_eV": -4.7}, "Sb 5p": {"electrons_per_atom": 3.4, "centre_eV": -3.54, "lower_mark_eV": -5.7, "upper_mark_eV": -0.8}, "P 3p": {"electrons_per_atom": 3.6, "centre_eV": -3.76, "lower_mark_eV": -6.1, "upper_mark_eV": -1.0}}, "states_at_the_fermi_level_per_eV_per_atom": 0.33, "mean_states_per_eV_per_atom_in_ranges_from_the_fermi_level": {"−1.5 to 0 eV": 0.55, "−0.3 to 0 eV": 0.35, "0 to 0.3 eV": 0.35, "0 to 1.5 eV": 0.41}, "shares_at_the_fermi_level_percent": {"Sb 5p": 30, "Pd 4d": 27, "La 5d": 21, "P 3p": 8, "La 4f": 6, "Sb 5s": 2, "the rest": 6}, "states_at_the_fermi_level_per_eV_per_atom_of_its_element": {"La 5d": 0.34, "La 4f": 0.097, "Pd 4d": 0.22, "Sb 5s": 0.024, "Sb 5p": 0.33, "P 3p": 0.25}}, "ground_state": {"method": "r²SCAN", "program": "our DFT code", "energy_above_hull_meV_per_atom": 46, "magnetic_order": "none"}, "notes_on_the_results": {"notes": ["Part of La 5d lies far down, among the s bands, which pull its lower mark down to −7.9 eV, so that isn't given as a value.", "Within 1.5 eV of the Fermi level the density of states, per eV and atom and averaged over about 0.1 eV, is highest (0.84) at the upper end of that range. Within 1.5 eV of the Fermi level it is lowest (0.29) at +1.00 eV."]}, "run_times": {"this_property": ["Our DFT code, r²SCAN single point with density of states (10 atoms, 256 k-points, 1,372-point k-mesh for the density of states): 37 s on 16 vCPUs (AMD EPYC)."]}}